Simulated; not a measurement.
{"formula": "LaRhAuGa2", "space_group": "P4/nmm", "property": "optical response and colour of a metal", "method": {"name": "r²SCAN", "program": "dft", "known_error": "In our tests on 21 metals, its reflectance near 633 nm missed the measured one by 4 percentage points in the median, but by 19 to 28 in copper, TiN and AuAl₂, and in an earlier test by 38 in VN."}, "notes": ["The spectrum is that of independent particles, without local fields or spin–orbit coupling. The free electrons' damping isn't calculated, but taken as 0.1 eV. The transitions between bands are smeared by 0.1 eV, and their lifetimes, which would smooth peaks and dips, are left out.", "A reflectance is a flat surface's at normal incidence, and the colour is that of its mirror reflection in daylight. They and ε are means over polarisations. The film is free-standing and has that mean ε, and the sunlight is AM1.5G. The sphere is far smaller than the wavelength, and a value for a range is a mean over photon energy.", "r²SCAN puts the filled d bands of Au too high, so any transitions from them begin too low, in a true metal by some tenths of an eV. r²SCAN misplaces the f levels of La, so the transitions from or to them are unreliable.", "The lowest plasmon is taken as the first energy at which ε₁ rises through zero with an ε₂ under 2, or under 5 if that zero is sharp. The strongest peak of energy loss can lie far higher. Over 8 eV ε₁ often grazes zero, so the plasmon can be many eV wide, and another zero could have counted. Its energy hasn't been tested against measurement."], "values": {"unscreened_plasma_energy_of_free_electrons_eV": 4.36, "least_unscreened_plasma_energy_over_polarisations_eV": 3.41, "polarisation_of_plasmon_and_onset": "across c", "lowest_plasmon_eV": 12.59, "interband_onset_eV": null, "reflectance_percent": {"450 nm": 51, "550 nm": 57, "633 nm": 55, "650 nm": 55}, "permittivity_at_633_nm": {"ε1": -3.8, "ε2": 16}, "interband_ε2": {"0.5 eV": 88, "0.75 eV": 55, "1 eV": 28, "1.25 eV": 24, "1.5 eV": 18, "2 eV": 15, "3 eV": 7.5, "5 eV": 6.3}, "plasmonic_quality_−ε1/ε2_at_633_nm": 0.25, "colour_CIELAB": {"L*": 80, "a*": -4, "b*": 4, "C*": 6}, "sunlight_absorbed_by_an_opaque_piece_percent": 37, "daylight_through_a_10_nm_film_percent": 29, "width_of_hyperbolic_range_eV": 0.0, "absorption_of_a_small_sphere_in_water_um2_per_um3": {"400 to 700 nm": 24, "700 to 1350 nm": 5.8}, "mean_interband_ε2_from_800_to_2500_nm": 38}, "structure": {"origin_choice": 2, "cell": {"a": 4.434, "c": 10.139}, "sites": [["La", "2c", 0.25, 0.25, 0.2539], ["Rh", "2c", 0.25, 0.25, 0.6155], ["Au", "2a", 0.75, 0.25, 0], ["Ga", "2b", 0.75, 0.25, 0.5], ["Ga", "2c", 0.25, 0.25, 0.8571]], "relaxed_in": "r²SCAN", "starting_structure": "a calculated one from the Open Quantum Materials Database"}, "ground_state": {"method": "r²SCAN", "program": "dft", "energy_above_hull_meV_per_atom": 45, "magnetic_order": "none"}, "notes_on_the_results": {"notes": ["The free electrons' plasma energy is 4.36 eV (4.8 across c and 3.4 along c). The plasmon is given for light polarised across c, where the crystal conducts best. That polarisation's ε₁ first rises through zero at 3.56 eV, but with an ε₂ of 7.6 that is too damped to count as a plasmon. The lowest zero that is sharp, or has little loss, is the plasmon at 12.59 eV.", "Up to 8 eV, the mean ε₂ of the transitions between bands has a local peak of 8.9 at 4.4 eV. For light polarised across c, the ε₂ of the transitions between bands is already over 1 at 0.3 eV, the lowest energy that is looked at, so no onset is given. A clear window, in which it stays under 1 just above the plasmon, is looked for only where the plasmon lies under 5 eV.", "At 633 nm, depending on the polarisation, it reflects 57% across c and 51% along c, a contrast of 6 points.", "The absorption of a small sphere of it in water has no strong, clear peak between 0.5 and 5 eV, but rises to 67 μm² per μm³ by 5 eV. The sphere's plasmon needs ε₁ near −3.5 and a small ε₂.", "From 4.69 eV to 5.37 eV, ε₁ is negative for one polarisation and positive for another, and that is the widest of several such stretches. But to count as hyperbolic it has to be larger in size than ε₂ in both, and no such range is 0.05 eV wide. Within that stretch it comes nearest at 4.90 eV, where ε is −1.7 + 6.8i across c and 1.4 + 5.6i along c."]}, "run_times": {"this_property": ["r²SCAN single point with independent-particle optics (10 atoms, 294 k-points, 147-point k-mesh for the optics, 170 bands, k·p interpolation between the k-points): 1.8 min on 4 vCPUs (AMD EPYC)."]}}